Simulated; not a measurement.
{"formula": "Ca3Fe2N4", "space_group": "Imm2", "property": "orbital make-up of the electronic states", "method": {"name": "r²SCAN, with Löwdin's projections of the states", "program": "our DFT code", "known_error": "In our tests on 61 crystals, our DFT code and VASP agreed within 0.05 eV on a centre and 1 point on a share nine times in ten, but another choice of orbitals often changes a share by 10 to 60% of itself, and typically moves a centre by 0.1 eV, or by 0.3 for an early metal's d and 0.7 for a metal's p."}, "notes": ["Our DFT code projects the states on free atoms' orbitals, made orthogonal by Löwdin's method, and our own script averages over energy, so counts and shares are approximate.", "A shell's centre is the mean energy of the middle 80% of its filled states, over all its element's atoms, and its marks are the means around their 10% and 90% points. Its count includes its share of the bonds, so a formally empty shell has one too.", "What a shell has below the lowest energy that is counted, as in the 2s bands of N, O and F, is left out, so its count can be short.", "Energies are from the valence-band top, and states are counted down to −12 eV. A shell may have gaps between its marks, so its centre is a mean and needn't be a level. Weight in a distant band can pull a mark far out, and the centre too.", "The shares of the highest filled and the lowest empty state are means over any states that are degenerate with them. Those within 0.3 eV can differ, since a flatter band nearby can outweigh that state.", "The rest of the states lies in shells that aren't named, such as most elements' outer s, or in no orbital, as between the atoms. Most metals' empty p shells aren't projected on, so their neighbours' counts and shares take in part of that weight.", "The empty d shell of Ca is projected on for the shares, and not for the counts.", "The d shell of Ca is wide enough to take in part of the neighbours' states, so its weight in the filled states can be too high.", "The remaining notes are on the crystal's structure and ground state.", "r²SCAN can choose the wrong magnetic order, or give one to a crystal that really has none."], "caution": "The crystal's structure or ground state is in some doubt; see the notes after the results.", "values": {"filled_shells": {"Fe 3d": {"electrons_per_atom": 6.3, "centre_eV": -2.51, "lower_mark_eV": -4.8, "upper_mark_eV": -0.4}, "N 2p": {"electrons_per_atom": 4.4, "centre_eV": -2.87, "lower_mark_eV": -4.7, "upper_mark_eV": -0.8}}, "shares_within_0.3_eV_of_the_valence_band_top_percent": {"N 2p": 45, "Fe 3d": 41, "Ca 3d": 8, "the rest": 6}, "shares_within_0.3_eV_of_the_conduction_band_bottom_percent": {"Fe 3d": 44, "N 2p": 34, "Ca 3d": 17, "the rest": 4}, "shares_of_the_highest_filled_state_percent": {"N 2p": 47, "Fe 3d": 44, "Ca 3d": 6, "the rest": 4}, "shares_of_the_lowest_empty_state_percent": {"Fe 3d": 43, "N 2p": 33, "Ca 3d": 20, "the rest": 3}}, "structure": {"cell": {"a": 4.822, "b": 10.27, "c": 5.906}, "sites": [["Ca", "2a", 0, 0, 0], ["Ca", "4d", 0, 0.3124, 0.2837], ["Fe", "4d", 0, 0.3846, 0.806], ["N", "2b", 0, 0.5, 0.0287], ["N", "2b", 0, 0.5, 0.5681], ["N", "4d", 0, 0.2211, 0.87]], "relaxed_in": "r²SCAN", "starting_structure": "a calculated one from the Materials Project"}, "ground_state": {"method": "r²SCAN", "program": "our DFT code", "energy_above_hull_meV_per_atom": 88, "magnetic_order": "antiferromagnetic"}, "notes_on_the_results": {"notes": ["The remaining notes are on the crystal's structure and ground state.", "Without a U, the gap in r²SCAN of a compound with moments on an open d shell can be several times too narrow."]}, "run_times": {"this_property": ["Our DFT code, r²SCAN single point with density of states, 2 runs (18 atoms, 100 k-points, 648-point k-mesh for the density of states, spin-polarised): 2.0 to 2.5 min each on 16 vCPUs.", "Of these, the runs added for the analysis of the shells (methods run: r²SCAN) used 41 vCPU-minutes.", "Of these, the runs added for the analysis of the band edges (methods run: r²SCAN) used 32 vCPU-minutes.", "A calculation may also rest on runs that weren't added for it."]}}